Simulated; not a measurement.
{"material": "amorphous SiO₂/largely crystalline HfO₂ with an oxide layer of 50% Ta and 50% W, at 3.6×10¹⁴ cations/cm²", "family": "thinner and thicker dipole layers between amorphous silica and largely crystalline hafnia", "design": {"dopant": "W", "codopant": "Ta", "share": 50, "cations": 4}, "added_cations_1e14_per_cm2": {"Ta": 1.81, "W": 1.81}, "method": "Learned potentials made this structure. NEP89 quenched the two films, and PET-MAD relaxed them, and then, with every mass set to 25 u, melted the middle of the stack at 5000 K, held it at 3200 K for 4.5 ps, cooled it to 1400 K in 9 ps and then to 100 K, and relaxed it. r²SCAN at 500 eV (PAW, Γ point, dipole correction) then relaxed it for up to 12 steps, towards 0.12 eV/Å. Atoms tagged 0 stayed where the potentials put them, and those tagged 2 moved as one body. The undoped stacks' and crystalline oxides' values were calculated beforehand in the DFT code, with the same PAW files. A threshold shift is the vacuum step of a blank, which is the same stack with a layer of HfO₂, less this stack's. The blank's layer has as many cations as this one. What HSE06 adds to the blank is taken from a blank with eight. No cell was tested for whether bonds still join the silica to the hafnia.", "check_against_measurements": "At this dose the method failed its check. With La, Al and Y, mean shifts from the blank were 0.165 V off, where predicting no shift gives 0.166, though the three came out in the measured order. From the stack with no layer, which wasn't the check's zero, they were 0.05 V off. The measured values were interpolated or scaled from other doses, and the other elements and quantities are unchecked at this one. Measured with Ta alone, in other stacks: about +0.1 V from a cap of unknown dose (Sato et al., VLSI Symposium 2008). No measured shift was compared for W.", "limits": "There is no silicon channel, gate metal or fixed charge, and the layer was put at the interface by hand. The potentials have no explicit long-range electrostatics. PET-MAD's energies favour large dipoles more than r²SCAN's do, so it probably exaggerates differences between layers. The slab's free faces can set its gap. The melt's height is fixed by an assumed volume for each oxide, which the added thickness mostly repeats.", "note": "This is one small glass. Its step scatters from glass to glass by 0.6 to 1.2 V, depending on the layer, so only the mean of many is a prediction. A state's shares are as the DFT code divides it among the atoms, and another division would give other shares.", "zero_of_the_shifts": "The blank only adds HfO₂ to HfO₂, which should shift nothing, yet its vacuum step lies 0.21 ± 0.05 V from that of the stack with no layer, for an unknown cause. So the zero of these shifts is unsure by about that much, and those from the blank were mostly more negative than the measured ones. This layer's mean shift is negative from the blank and positive from the stack with no layer, so the calculation doesn't show which way it moves a threshold.", "threshold_shift_of_all_cells_V": {"mean": -0.165, "standard_error": 0.078, "cells": 126, "mean_from_the_stack_with_no_layer": 0.047}, "r2SCAN": {"vacuum_step_hafnia_less_silica_eV": 1.374, "slab_gap_eV": 1.465, "highest_filled_state_shares": {"O": 0.95, "Si": 0.0, "Hf": 0.05, "Ta": 0.0, "W": 0.0}, "lowest_empty_state_shares": {"O": 0.48, "Si": 0.52, "Hf": 0.0, "Ta": 0.0, "W": 0.0}, "threshold_shift_V": -2.181, "largest_force_left_eV_per_angstrom": 0.069, "dopants": {"Ta": {"effective_coordination_number": 4.76, "oxygen_bond_angstrom": 1.924, "share_of_its_oxygens_on_Si": 0.11, "share_of_its_oxygens_on_Hf": 0.67}, "W": {"effective_coordination_number": 4.35, "oxygen_bond_angstrom": 1.83, "share_of_its_oxygens_on_Si": 0.1, "share_of_its_oxygens_on_Hf": 0.6}}, "Si_O_Si_bridges": 46, "oxygens_on_one_Si": 3, "O_O_bonds": 0}, "HSE06_on_that_structure": {"vacuum_step_hafnia_less_silica_eV": 1.341, "slab_gap_eV": 2.484}, "structure_from_the_learned_potentials": {"cell_angstrom": [10.5, 10.5, 29.0], "elements": "O Si Si O O Si Si O O Si O O Si O O O O O Si O O O O O O O O O Si O O Si O O O Si Si O O O Si O O O Si O O Si O O Si Si Si O Si O O O O Si O O Si Si Si O Si Si O O O O Hf Hf O Hf Hf O O O Hf Hf O O O O O O O O O O Hf O O O Hf Hf Hf O O O O O O Hf O Hf O O O O O O O O O Hf Hf Hf O O O Hf O O O Hf O O Hf Hf Hf O O Hf O O Hf O O Hf O Hf O O Ta Ta O O O O O O W O W O O", "tags": "100010111110100100110000101010101110111100001000010111000110101000100110121112112212122212122221121221112221121211222221211111121211212222111122111111111111111", "positions_angstrom": [[0.506, 9.597, 10.64], [2.773, 7.508, 6.364], [5.548, 6.995, 7.168], [3.584, 1.217, 8.109], [2.702, 1.236, 10.576], [3.217, 6.475, 8.875], [10.355, 5.068, 10.884], [2.701, 3.025, 12.518], [4.607, 10.0, 10.1], [5.057, 9.168, 11.448], [8.268, 2.502, 9.486], [2.497, 7.604, 7.964], [2.599, 1.409, 12.207], [8.548, 8.969, 6.206], [0.393, 4.509, 6.943], [0.389, 8.508, 13.032], [6.854, 7.806, 7.68], [10.115, 5.268, 9.306], [4.018, 0.965, 9.661], [5.412, 7.561, 11.139], [9.142, 8.653, 8.777], [6.147, 5.694, 6.407], [2.276, 0.732, 5.977], [8.913, 0.657, 7.744], [1.393, 4.641, 11.101], [10.33, 0.14, 5.599], [1.181, 0.632, 12.609], [8.212, 4.478, 7.65], [0.158, 9.915, 12.296], [4.796, 1.503, 5.827], [9.271, 3.964, 11.423], [2.027, 4.667, 6.897], [2.911, 6.928, 10.373], [9.071, 10.259, 12.246], [5.193, 2.025, 10.045], [0.05, 9.358, 9.197], [5.349, 3.631, 9.849], [3.897, 0.788, 12.911], [6.325, 9.961, 12.159], [3.696, 8.629, 12.288], [6.69, 4.342, 7.108], [7.545, 0.778, 5.483], [4.416, 7.71, 6.212], [2.776, 3.269, 6.487], [7.652, 0.284, 11.651], [5.593, 3.934, 8.25], [2.401, 5.958, 5.929], [9.656, 5.201, 7.759], [9.346, 6.672, 7.148], [7.605, 1.887, 11.947], [8.824, 0.057, 6.212], [2.887, 4.406, 11.679], [10.256, 6.986, 13.136], [10.084, 6.499, 11.582], [1.202, 10.078, 6.304], [2.55, 5.073, 8.385], [4.798, 6.534, 8.529], [8.054, 6.676, 17.137], [3.987, 4.261, 10.455], [6.364, 1.635, 6.24], [6.642, 4.075, 10.743], [6.475, 1.238, 7.822], [7.962, 3.143, 10.964], [3.366, 1.736, 6.594], [7.773, 1.135, 8.806], [0.888, 9.844, 7.895], [3.891, 7.101, 11.673], [8.456, 7.984, 7.472], [6.737, 3.186, 5.995], [3.53, 5.719, 12.477], [7.657, 0.066, 10.018], [1.851, 8.677, 5.711], [4.727, 3.615, 19.356], [4.572, 2.232, 23.091], [0.535, 7.028, 18.728], [7.896, 3.502, 19.357], [1.048, 8.874, 19.34], [2.821, 1.084, 23.515], [2.946, 7.564, 19.492], [10.406, 6.193, 16.094], [2.819, 10.15, 21.988], [6.325, 10.148, 21.986], [6.966, 0.857, 15.073], [4.572, 3.485, 21.509], [6.337, 4.748, 19.885], [6.324, 8.775, 23.456], [9.822, 8.774, 23.467], [8.083, 8.737, 21.504], [8.852, 6.935, 13.879], [2.82, 6.336, 23.516], [9.879, 9.968, 19.88], [4.572, 0.76, 21.7], [9.82, 4.894, 21.992], [8.072, 6.013, 21.696], [6.323, 1.083, 23.514], [2.855, 10.114, 19.769], [9.649, 5.77, 17.937], [4.572, 7.483, 23.088], [4.121, 3.226, 16.455], [1.064, 8.737, 21.504], [8.074, 3.487, 21.507], [4.007, 2.135, 18.255], [6.357, 9.894, 19.837], [9.457, 2.137, 19.553], [1.071, 0.764, 21.699], [2.819, 4.896, 21.994], [4.571, 6.01, 21.701], [0.684, 3.212, 19.382], [5.426, 2.784, 15.023], [6.324, 3.525, 23.462], [2.968, 7.053, 16.6], [8.074, 0.764, 21.696], [7.51, 8.67, 15.345], [9.711, 4.774, 19.803], [1.071, 3.486, 21.512], [2.818, 8.776, 23.456], [6.322, 6.335, 23.515], [8.074, 2.23, 23.09], [6.322, 4.897, 21.991], [4.897, 0.711, 14.634], [4.573, 8.735, 21.504], [1.343, 9.632, 17.584], [6.025, 3.455, 17.434], [8.107, 0.416, 19.189], [5.7, 6.713, 15.372], [4.02, 4.806, 17.798], [1.399, 1.879, 18.259], [8.073, 7.483, 23.087], [6.69, 1.998, 19.569], [9.818, 3.523, 23.466], [2.726, 0.509, 17.742], [4.66, 8.832, 19.376], [1.068, 7.484, 23.089], [2.739, 4.493, 19.868], [9.819, 6.331, 23.517], [9.822, 10.145, 21.99], [9.822, 1.08, 23.517], [1.07, 6.011, 21.701], [2.487, 6.023, 18.356], [8.621, 4.008, 17.516], [5.378, 7.484, 18.081], [7.309, 2.962, 16.084], [2.822, 3.525, 23.467], [1.071, 2.23, 23.094], [4.281, 9.63, 17.549], [0.859, 5.899, 13.749], [7.592, 6.579, 15.359], [4.597, 7.923, 16.409], [7.634, 4.718, 15.093], [2.626, 4.283, 15.47], [4.705, 9.31, 15.06], [3.428, 1.302, 15.885], [8.376, 9.476, 17.739], [8.026, 1.344, 17.257], [0.914, 4.874, 15.336], [9.728, 10.387, 15.315], [8.2, 10.189, 16.06], [0.968, 4.597, 17.693], [10.418, 3.526, 15.047]]}, "structure_after_r2SCAN": {"cell_angstrom": [10.5, 10.5, 29.0], "elements": "O Si Si O O Si Si O O Si O O Si O O O O O Si O O O O O O O O O Si O O Si O O O Si Si O O O Si O O O Si O O Si O O Si Si Si O Si O O O O Si O O Si Si Si O Si Si O O O O Hf Hf O Hf Hf O O O Hf Hf O O O O O O O O O O Hf O O O Hf Hf Hf O O O O O O Hf O Hf O O O O O O O O O Hf Hf Hf O O O Hf O O O Hf O O Hf Hf Hf O O Hf O O Hf O O Hf O Hf O O Ta Ta O O O O O O W O W O O", "tags": "100010111110100100110000101010101110111100001000010111000110101000100110121112112212122212122221121221112221121211222221211111121211212222111122111111111111111", "positions_angstrom": [[0.464, 9.715, 10.623], [2.773, 7.508, 6.364], [5.548, 6.995, 7.168], [3.584, 1.217, 8.109], [2.644, 1.363, 10.531], [3.217, 6.475, 8.875], [10.342, 5.153, 10.896], [2.654, 3.115, 12.517], [4.538, 10.053, 10.123], [4.996, 9.256, 11.499], [8.29, 2.506, 9.471], [2.497, 7.604, 7.964], [2.559, 1.512, 12.17], [8.548, 8.969, 6.206], [0.393, 4.509, 6.943], [0.388, 8.613, 12.994], [6.854, 7.806, 7.68], [10.115, 5.268, 9.306], [3.981, 1.019, 9.682], [5.361, 7.648, 11.18], [9.142, 8.653, 8.777], [6.147, 5.694, 6.407], [2.276, 0.732, 5.977], [8.913, 0.657, 7.744], [1.382, 4.733, 11.092], [10.33, 0.14, 5.599], [1.154, 0.745, 12.58], [8.212, 4.478, 7.65], [0.129, 10.024, 12.299], [4.796, 1.503, 5.827], [9.265, 4.028, 11.415], [2.027, 4.667, 6.897], [2.912, 6.967, 10.358], [9.046, 10.348, 12.231], [5.168, 2.069, 10.044], [0.05, 9.358, 9.197], [5.336, 3.672, 9.862], [3.9, 0.91, 12.798], [6.29, 10.035, 12.147], [3.618, 8.706, 12.3], [6.69, 4.342, 7.108], [7.545, 0.778, 5.483], [4.416, 7.71, 6.212], [2.776, 3.269, 6.487], [7.62, 0.338, 11.652], [5.593, 3.934, 8.25], [2.401, 5.958, 5.929], [9.656, 5.201, 7.759], [9.346, 6.672, 7.148], [7.576, 1.948, 11.906], [8.824, 0.057, 6.212], [2.863, 4.492, 11.693], [10.126, 7.141, 13.059], [10.065, 6.622, 11.488], [1.202, 10.078, 6.304], [2.55, 5.073, 8.385], [4.798, 6.534, 8.529], [7.769, 7.199, 17.079], [3.988, 4.33, 10.473], [6.364, 1.635, 6.24], [6.659, 4.124, 10.69], [6.475, 1.238, 7.822], [7.972, 3.192, 10.936], [3.366, 1.736, 6.594], [7.773, 1.135, 8.806], [0.888, 9.844, 7.895], [3.845, 7.181, 11.696], [8.456, 7.984, 7.472], [6.737, 3.186, 5.995], [3.492, 5.8, 12.492], [7.634, 0.084, 10.015], [1.851, 8.677, 5.711], [4.501, 4.19, 19.222], [4.383, 2.772, 22.976], [0.348, 7.565, 18.506], [7.703, 3.997, 19.282], [0.865, 9.387, 19.228], [2.632, 1.623, 23.4], [2.737, 8.084, 19.35], [9.907, 6.502, 15.875], [2.63, 10.689, 21.872], [6.135, 10.688, 21.871], [6.89, 1.264, 14.896], [4.382, 4.024, 21.394], [6.143, 5.248, 19.763], [6.135, 9.315, 23.341], [9.633, 9.314, 23.352], [7.893, 9.276, 21.389], [8.645, 7.266, 13.599], [2.63, 6.876, 23.401], [9.696, 10.476, 19.759], [4.383, 1.3, 21.585], [9.63, 5.434, 21.877], [7.882, 6.552, 21.581], [6.133, 1.623, 23.399], [2.678, 10.644, 19.655], [9.38, 6.335, 17.833], [4.382, 8.022, 22.973], [3.967, 3.671, 16.337], [0.874, 9.276, 21.389], [7.885, 4.027, 21.392], [3.88, 2.636, 18.168], [6.176, 10.39, 19.693], [9.3, 2.639, 19.442], [0.881, 1.303, 21.584], [2.629, 5.435, 21.879], [4.381, 6.55, 21.586], [0.471, 3.72, 19.295], [5.301, 3.214, 14.918], [6.134, 4.064, 23.347], [2.816, 7.534, 16.442], [7.884, 1.303, 21.58], [7.574, 9.113, 15.134], [9.549, 5.304, 19.673], [0.881, 4.025, 21.397], [2.628, 9.315, 23.34], [6.132, 6.874, 23.399], [7.884, 2.77, 22.974], [6.132, 5.436, 21.876], [4.832, 1.139, 14.578], [4.383, 9.275, 21.389], [1.136, 10.209, 17.502], [5.84, 3.974, 17.309], [7.938, 0.892, 19.042], [5.624, 7.224, 15.26], [3.774, 5.287, 17.622], [1.294, 2.498, 18.113], [7.884, 8.022, 22.972], [6.566, 2.462, 19.416], [9.628, 4.062, 23.35], [2.562, 1.028, 17.674], [4.489, 9.33, 19.278], [0.879, 8.023, 22.973], [2.53, 5.067, 19.728], [9.629, 6.87, 23.401], [9.632, 10.684, 21.874], [9.632, 1.619, 23.402], [0.88, 6.551, 21.585], [2.278, 6.565, 18.211], [8.416, 4.524, 17.435], [5.21, 7.943, 18.014], [7.175, 3.476, 16.006], [2.632, 4.065, 23.352], [0.881, 2.769, 22.979], [4.06, 10.066, 17.442], [0.608, 6.018, 13.739], [7.514, 7.035, 15.247], [4.467, 8.373, 16.338], [7.466, 5.176, 14.952], [2.312, 4.546, 15.38], [4.712, 9.759, 15.012], [3.336, 1.722, 15.795], [8.26, 9.955, 17.576], [7.889, 1.81, 17.098], [0.576, 5.086, 15.423], [9.698, 10.901, 15.181], [8.154, 10.663, 15.891], [0.72, 5.138, 17.482], [10.09, 3.723, 15.144]]}, "run_times": ["melt and quench of 2 cells with the learned potential PET-MAD, 64 runs (159 atoms): 2,509 to 5,052 s each on 4 vCPUs (AMD EPYC, Intel Xeon).", "r²SCAN relaxation, 128 runs (159 atoms): 104 to 680 s each on 16 vCPUs (AMD EPYC, Intel Xeon).", "HSE06 single point, 4 runs (159 atoms): 399 to 726 s each on 16 vCPUs (AMD EPYC)."]}